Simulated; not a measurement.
{"formula": "NaTlBr4", "space_group": "Cmcm", "property": "spin–orbit splittings at the band edges", "method": {"name": "r²SCAN with spin–orbit coupling", "program": "dft", "known_error": "In our tests on 11 semiconductors with no atom heavier than tellurium, r²SCAN's split-off energies were typically 5% under the measured ones (in Carrier and Wei, arXiv:cond-mat/0403409), while its gaps are usually too narrow, and its spin splittings have had only one test against measurement (Sakano et al., arXiv:1205.3005)."}, "notes": ["The bands, and so the gap, were made self-consistent with spin–orbit coupling, with no atom moved.", "The crystal has an inversion, which with time reversal keeps every level twofold, so no band's spins are split.", "The remaining notes are on the crystal's structure and ground state.", "The gap of a halide in r²SCAN+rVV10 is typically 25 to 35% too narrow, by our tests."], "structure": {"cell": {"a": 7.995, "b": 11.542, "c": 8.49}, "sites": [["Na", "4a", 0, 0, 0], ["Tl", "4c", 0, 0.358, 0.25], ["Br", "8f", 0, 0.2517, 0.5153], ["Br", "8g", 0.249, 0.0068, 0.25]], "relaxed_in": "r²SCAN+rVV10", "starting_structure": "a calculated one from the Alexandria database"}, "values": {"r²SCAN_gap_without_the_coupling_eV": 1.91, "r²SCAN_gap_with_the_coupling_eV": 1.83, "valence_top_at": "Γ", "conduction_bottom_at": "Γ", "valence_spin_splitting_meV": 0, "valence_spin_splitting_coefficient_α_eV_Å": 0, "conduction_spin_splitting_meV": 0, "conduction_spin_splitting_coefficient_α_eV_Å": 0}, "ground_state": {"method": "r²SCAN+rVV10", "program": "dft", "energy_above_hull_meV_per_atom": 25, "magnetic_order": "none"}, "notes_on_the_results": {"notes": ["Without the coupling, neither edge is a threefold level that lies clear of the other bands, so no split-off energy is given.", "The remaining notes are on the crystal's structure and ground state.", "The crystal's relaxation began in space group C222_1 with 12 atoms in the primitive cell, and ended within 0.03 Å of the higher symmetry of space group Cmcm.", "Another structure of this formula, one built by analogy with a form of NaInBr₄, in space group P2_12_12_1, lies 10 meV per atom below the crystal."]}, "run_times": {"this_property": ["r²SCAN single point, 2 runs (12 atoms): 12 s (36 k-points) and 30 s (128 k-points) on 4 vCPUs (Intel Xeon).", "r²SCAN single point with band energies (12 atoms, 36 k-points, bands at 54 k-points): 15 s on 16 vCPUs (Intel Xeon).", "r²SCAN single point with band energies (12 atoms, 36 k-points, bands at 4 k-points): 24 s on 4 vCPUs (Intel Xeon).", "r²SCAN+SOC single point with band energies (12 atoms, 36 k-points, with a search for the band edges over many further k-points): 15 s on 16 vCPUs (Intel Xeon).", "Together these used 12 vCPU-minutes."]}}